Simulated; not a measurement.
{"film": "amorphous In–Ga–Zn oxide (In:Ga:Zn = 10:1:1)", "defect": "one added H", "method": "Plane-wave PAW DFT in VASP 6.6.1, with the potentials In_d, Ga_d_GW, Zn, O and H, at 450 eV, in a periodic amorphous cell of about 72 metal atoms, made self-consistent at the one k-point (¼, ¼, ¼). Each run begins with a rough one in PBEsol, which in a charged cell gives a BRMIX warning, as it starts from neutral atoms. Every run is a single point at a structure that r²SCAN relaxed in our DFT code, in a cell that a learned potential had quenched. A defect's structure is a minimum from a search about one site. It needn't be the lowest there, nor its charge the stable one. The cell has one defect for about 100 O, and a uniform background cancels any charge. Its O are matched to the perfect film's by the least movement, which also names any vacant site, and a distance from the defect is from the nearest of that site and its H. The O K edge is the absorption of X-rays by one O's 1s electron, in the dipole approximation, as the mean of three polarisations. The cell is made self-consistent, without spin, with a whole 1s electron or half of one taken from that O and from the cell, in the meta-GGA r²SCAN or LAK. With that density held, the empty levels are found at four special k-points. A line's energy is its level, plus the cost in total energy of the whole hole in the same functional, plus one constant for each method, which puts crystalline ZnO's highest peak at 537.6 eV, the median of seven published spectra, which span 1.1 eV. Lines are Gaussians, 1 eV wide at half height, and there are no vibrations or excitations of a second electron. Everything is for 528 to 548 eV. The edge is where the cross-section first reaches 0.25 Mb, the mean energy is weighted by it, and a peak is a maximum that stands out by 3% of the highest. An initial-state shift is the depth of r²SCAN's 1s level with no hole, less the mean in the perfect cell. For that, the levels of the half of the atoms that lie furthest from the defect are aligned with the perfect cell's. The O is the hydroxyl's, or at a vacancy the one within 4 Å whose level the vacancy changes most, up or down. It's compared with the O at the same site of the perfect film. A film's spectrum would be the mean over all its O. The initial-state shifts aren't corrected for the charged defect's periodic images or background. In, Ga and Zn count as bonded to O within 2.65, 2.35 and 2.5 Å, and to H within 2.45, 2.2 and 2.25, and H to O within 1.3.", "film's_making": "The film is modelled by 7 cubic, periodic and stoichiometric cells of 177 atoms, with no surface and no hydrogen of their own. A learned potential cooled each from a melt, at 30 K/ps from 1,900 to 700 K, at no pressure. Most compositions were cooled more slowly, but those like this one then tend to crystallise. 1 more of this film's cells was dropped for beginning to crystallise. r²SCAN relaxed the cells to zero pressure, though a cube keeps a shear stress of about 1 GPa, and aged them: it put a vacancy (neutral, and +2) or a proton at each O, or a hydride beside each metal atom, relaxed, undid that and relaxed again, and kept any form that was over 0.04 eV lower with no O–O or metal–metal bond. A wider search can still find lower ones. A sputtered or ALD film isn't made so, and its structure may differ.", "known_errors": "At three sites in r²SCAN with a whole hole, a 3×3×3 mesh in place of the four k-points changed the cross-section by 1% on average, and moved the edge and peaks by at most 0.1 eV, though a faint peak can come or go. No larger cell was tried, and no second code has repeated a spectrum.", "lab_check": "Six measured peaks of crystalline β-Ga₂O₃, In₂O₃ and Mg(OH)₂ were compared with our nearest ones. On the scale that we had fixed beforehand, from the highest peaks of ZnO and MgO, r²SCAN's with a whole hole were 1.0 eV off on average, or 30% of the peaks' spacing, which misses our bar of 15%. That matched different peaks of MgO, so after seeing the spectra we set the scale here on ZnO alone. On it the miss is 0.5 eV (15%) with a whole hole in either functional, which is no fresh test. Half a hole does as well on the oxides, but gives no separate first peak in the hydroxide. The heights weren't checked, and we found no measured spectrum of a film like these or of a defect.", "series": "O K edges: added H atoms in amorphous In–Ga–Zn oxide (In:Ga:Zn = 10:1:1)", "cell": {"name": "cell 7, site 116", "atoms_with_no_defect": "In60 Ga6 Zn6 O105", "side_Å": 13.43, "film's_density_g/cm³": 6.57}, "charge": "+1", "hydrogen_is": "a hydroxyl", "atoms_within_4_Å_of_the_defect_or_described_below,_by_their_numbers_in_this_cell,_xyz_in_Å": "H 177: 0.00 0.00 0.00; O 84: 0.65 -0.17 0.73; O 87: -1.39 0.34 -1.08; Zn 68: -0.23 -1.42 2.03; In 24: 1.87 1.61 -1.38; In 51: -2.91 -0.02 0.33; O 78: 1.53 2.49 0.47; In 2: -0.59 -0.63 -2.84; In 5: 1.31 1.42 2.29; In 41: 2.59 -1.28 0.85; O 82: 1.36 0.11 -2.73; O 75: -2.14 -1.19 2.02; O 123: -0.44 -3.13 0.92; O 131: 1.96 -2.51 -0.93; O 121: 3.39 -0.11 -0.81; O 130: 0.18 0.14 3.50; O 77: 0.06 2.98 -1.91; O 105: -1.10 -2.53 -2.24; In 16: -1.94 2.14 -2.18; O 125: 3.10 0.35 2.06; In 31: 0.15 -3.67 -1.07; O 164: 1.47 -2.33 2.69; O 116: -3.15 2.35 -0.40", "about_this_form": ["This form is a minimum in r²SCAN, but not in HSE06. Relaxing it in HSE06 in our DFT code led to another structure, with a move of 0.5 Å. All values here, HSE06's included, are at r²SCAN's structure.", "The film doesn't go back once this defect is undone, so its changes include a lasting rearrangement."], "O": "atom 84", "is": "a hydroxyl's O", "neighbours_(and_how_many_O_each_metal_has)": "Zn at 2.00 Å (5 O), In at 2.24 Å (6 O), In at 2.32 Å (6 O); H at 0.990 Å", "from_the_defect_Å": 0.99, "in_the_perfect_film": "Zn at 1.91 Å (4 O), In at 2.13 Å (6 O), In at 2.21 Å (5 O), In at 2.50 Å (6 O)", "moved_from_there_Å": 0.28, "initial-state_shift_in_r²SCAN_eV": 0.66, "of_which_the_change_from_the_perfect_film_eV": 1.06, "absorption_in_the_perfect_film": {"cross-section_in_Mb_at_every_0.5_eV_from_528_eV": {"r²SCAN, whole hole": "0.00 0.00 0.00 0.01 0.03 0.08 0.17 0.35 0.59 0.77 0.86 0.86 0.75 0.66 0.59 0.50 0.54 0.62 0.67 0.72 0.73 0.74 0.75 0.71 0.67 0.61 0.56 0.51 0.46 0.43 0.37 0.32 0.31 0.32 0.31 0.31 0.31 0.30 0.30 0.30 0.29", "r²SCAN, half a hole": "0.00 0.00 0.01 0.03 0.07 0.13 0.25 0.40 0.55 0.73 0.96 1.01 0.80 0.68 0.67 0.64 0.63 0.64 0.73 0.80 0.85 0.90 0.90 0.89 0.82 0.77 0.75 0.70 0.63 0.53 0.43 0.40 0.40 0.39 0.37 0.37 0.37 0.36 0.35 0.33 0.33", "LAK, whole hole": "0.00 0.00 0.00 0.01 0.04 0.09 0.19 0.37 0.59 0.73 0.82 0.83 0.75 0.67 0.57 0.49 0.53 0.59 0.62 0.67 0.70 0.72 0.73 0.69 0.64 0.59 0.55 0.50 0.46 0.44 0.37 0.32 0.31 0.32 0.31 0.30 0.30 0.30 0.29 0.28 0.28"}, "peaks_in_eV_(and_Mb)": {"r²SCAN, whole hole": "533.3 (0.87), 538.9 (0.75)", "r²SCAN, half a hole": "533.3 (1.03), 538.8 (0.90)", "LAK, whole hole": "533.3 (0.84), 538.8 (0.73)"}, "edge_eV": {"r²SCAN, whole hole": 531.25, "r²SCAN, half a hole": 531.01, "LAK, whole hole": 531.18}, "mean_energy_eV": {"r²SCAN, whole hole": 538.26, "r²SCAN, half a hole": 538.42, "LAK, whole hole": 538.25}}, "absorption_with_the_defect": {"cross-section_in_Mb_at_every_0.5_eV_from_528_eV": {"r²SCAN, whole hole": "0.00 0.00 0.00 0.00 0.00 0.00 0.00 0.01 0.02 0.06 0.15 0.30 0.48 0.61 0.67 0.68 0.77 0.80 0.75 0.87 1.10 1.28 1.35 1.34 1.18 1.02 0.81 0.68 0.64 0.55 0.43 0.36 0.32 0.26 0.22 0.22 0.24 0.26 0.25 0.26 0.27", "r²SCAN, half a hole": "0.00 0.00 0.00 0.00 0.00 0.00 0.01 0.02 0.04 0.10 0.19 0.30 0.41 0.54 0.61 0.57 0.53 0.56 0.56 0.65 0.84 0.99 1.09 1.19 1.40 1.52 1.34 1.26 1.19 0.98 0.77 0.62 0.46 0.34 0.29 0.30 0.31 0.29 0.29 0.30 0.31", "LAK, whole hole": "0.00 0.00 0.00 0.00 0.00 0.00 0.00 0.00 0.02 0.06 0.14 0.28 0.47 0.60 0.67 0.70 0.78 0.81 0.76 0.84 1.04 1.24 1.30 1.28 1.13 0.99 0.83 0.67 0.62 0.55 0.44 0.37 0.33 0.28 0.23 0.22 0.24 0.26 0.26 0.25 0.26"}, "peaks_in_eV_(and_Mb)": {"r²SCAN, whole hole": "536.3 (0.81), 539.2 (1.36)", "r²SCAN, half a hole": "535.0 (0.61), 540.4 (1.52)", "LAK, whole hole": "536.3 (0.82), 539.2 (1.31)"}, "edge_eV": {"r²SCAN, whole hole": 533.36, "r²SCAN, half a hole": 533.28, "LAK, whole hole": 533.4}, "mean_energy_eV": {"r²SCAN, whole hole": 539.35, "r²SCAN, half a hole": 540.06, "LAK, whole hole": 539.37}}, "change_from_the_perfect_film_eV": {"edge": {"r²SCAN, whole hole": 2.11, "r²SCAN, half a hole": 2.27, "LAK, whole hole": 2.22}, "mean energy": {"r²SCAN, whole hole": 1.09, "r²SCAN, half a hole": 1.64, "LAK, whole hole": 1.12}}, "run_times": ["r²SCAN ground state, with core levels and field gradients, in VASP, 2 runs (177 to 178 atoms): 471 to 959 s each on 16 vCPUs (AMD EPYC, Intel Xeon).", "r²SCAN single point with a core hole, and its absorption at that density, in VASP, 2 runs (177 to 178 atoms): 1,499 to 2,975 s each on 16 vCPUs (AMD EPYC).", "r²SCAN single point with half a core hole, and its absorption at that density, in VASP, 2 runs (177 to 178 atoms): 2,921 to 3,512 s each on 16 vCPUs (AMD EPYC, Intel Xeon).", "LAK single point with a core hole, and its absorption at that density, in VASP, 2 runs (177 to 178 atoms): 3,556 to 3,697 s each on 16 vCPUs (AMD EPYC, Intel Xeon).", "LAK ground state, with core levels and field gradients, in VASP, 2 runs (177 to 178 atoms): 719 to 1,068 s each on 16 vCPUs (AMD EPYC)."]}